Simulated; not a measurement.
{"formula": "Cs3AsO4", "space_group": "Pnma", "property": "spin–orbit splittings at the band edges", "method": {"name": "r²SCAN with spin–orbit coupling", "program": "dft", "known_error": "In our tests on 11 semiconductors with no atom heavier than tellurium, r²SCAN's split-off energies were typically 5% under the measured ones (in Carrier and Wei, arXiv:cond-mat/0403409), while its gaps are usually too narrow, and its spin splittings have had only one test against measurement (Sakano et al., arXiv:1205.3005)."}, "notes": ["The bands, and so the gap, were made self-consistent with spin–orbit coupling, with no atom moved.", "The crystal has an inversion, which with time reversal keeps every level twofold, so no band's spins are split.", "The remaining notes are on the crystal's structure and ground state.", "The gap in r²SCAN is typically 20 to 30% too narrow, by our tests."], "values": {"r²SCAN_gap_without_the_coupling_eV": 4.19, "r²SCAN_gap_with_the_coupling_eV": 4.19, "valence_top_at": "Γ", "conduction_bottom_at": "Γ", "valence_spin_splitting_meV": 0, "valence_spin_splitting_coefficient_α_eV_Å": 0, "conduction_spin_splitting_meV": 0, "conduction_spin_splitting_coefficient_α_eV_Å": 0}, "structure": {"cell": {"a": 12.536, "b": 9.062, "c": 6.63}, "sites": [["Cs", "4c", 0.0755, 0.25, 0.1423], ["Cs", "8d", 0.1451, 0.0071, 0.6882], ["As", "4c", 0.3871, 0.25, 0.7738], ["O", "4c", 0.2713, 0.25, 0.909], ["O", "4c", 0.4909, 0.25, 0.9404], ["O", "8d", 0.1069, 0.5953, 0.1291]], "relaxed_in": "r²SCAN", "starting_structure": "a measured one from the Crystallography Open Database"}, "ground_state": {"method": "r²SCAN", "program": "dft", "energy_above_hull_meV_per_atom": 0, "magnetic_order": "none"}, "notes_on_the_results": {"notes": ["Without the coupling, neither edge is a threefold level that lies clear of the other bands, so no split-off energy is given."]}, "run_times": {"this_property": ["r²SCAN+SOC single point with band energies (32 atoms, 12 k-points, with a search for the band edges over many further k-points): 34 s on 16 vCPUs (AMD EPYC)."]}}